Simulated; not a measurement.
{"formula": "Mg2MnPuO6", "space_group": "R3", "property": "magnetic ground state among collinear orders", "method": {"name": "r²SCAN+U (U = 1.7 eV on Mn and 1 eV on Pu)", "program": "dft", "known_error": "On oxides and halides with a U in our tests, it told rightly whether a magnet has a net moment or is an antiferromagnet in 158 of 184, missed measured ordered moments by 0.3 μB on average, and gave an order to 10 of 11 that really have none."}, "notes": ["The moments are spins alone, and a site's is that within a sphere whose radius is about 0.4 of its atom's shortest bond.", "A label such as O2 counts that element's sites, in the structure's order.", "The values with spin–orbit coupling rest on a further run, with no atom moved and the spins started along c. All the others leave it out. A small change in an actinide's spin doesn't show that the coupling matters little.", "The moments on plutonium are the spins alone, without the orbital moment, which opposes the spin and is usually as large or larger. The real moments on plutonium, and their order, may be quite different, or they may vanish.", "In our tests on oxides, the gap in r²SCAN with a U missed measured ones by 0.5 eV on average, and was about as often too wide as too narrow."], "caution": "Some of these results are doubtful; see the notes after them.", "values": {"magnetic_order": "ferromagnetic", "kind_of_order_is_decided_in_this_method": true, "net_moment_μB_per_formula_unit": 7.0, "magnetisation_T": 0.73, "site_moments_μB": {"Mn": 2.79, "Pu": 3.5, "O2": -0.07}, "with_spin_orbit": {"sizes_of_spin_moments_μB": {"Mn": 2.8, "Pu": 3.32}, "net_spin_moment_μB_per_formula_unit": 6.84}, "without_it_on_the_same_k_points": {"sizes_of_spin_moments_μB": {"Mn": 2.79, "Pu": 3.5}, "net_spin_moment_μB_per_formula_unit": 7.0}, "list_of_orders": [{"order": "parallel spins", "energy_meV_per_magnetic_atom": 0}, {"order": "spins opposed in 1/6 of the Mn–Pu pairs at 3.73 Å and 1/6 at 3.94 Å", "energy_meV_per_magnetic_atom": 8.4}, {"order": "spins opposed in none of the Mn–Pu pairs at 3.73 Å and all at 3.94 Å", "energy_meV_per_magnetic_atom": 11.8}, {"order": "spins opposed in 1/3 of the Mn–Pu pairs at 3.73 Å and 1/3 at 3.94 Å", "energy_meV_per_magnetic_atom": 16.3}, {"order": "spins opposed in all of the Mn–Pu pairs at 3.73 Å and none at 3.94 Å", "energy_meV_per_magnetic_atom": 36}, {"order": "Mn opposed to Pu (spins opposed in all of the Mn–Pu pairs at 3.73 Å and all at 3.94 Å)", "energy_meV_per_magnetic_atom": 46}]}, "structure": {"cell": {"a": 5.224, "c": 14.193}, "sites": [["Mg", "3a", 0, 0, 0], ["Mg", "3a", 0, 0, 0.5121], ["Mn", "3a", 0, 0, 0.2069], ["Pu", "3a", 0, 0, 0.7187], ["O", "9b", -0.0244, 0.6679, 0.6092], ["O", "9b", 0.0434, 0.3924, 0.7862]], "relaxed_in": "r²SCAN+U (U = 1.7 eV on Mn and 1 eV on Pu)", "starting_structure": "a calculated one from the Alexandria database"}, "ground_state": {"method": "r²SCAN+U", "program": "dft", "energy_above_hull_meV_per_atom": 167}, "notes_on_the_results": {"notes": ["By their coarse meshes of k-points, the list's energies can be several meV off.", "This is the lowest state found from nine collinear starts. The list's distances and energies, per Mn or Pu atom, are from rougher runs with fewer k-points, on the structure relaxed from parallel spins. With the two compared states relaxed and with the full k-points, the best other state of short period (spins opposed in none of the pairs at 3.73 Å and all at 3.94 Å) lies 11.2 meV per Mn or Pu atom higher. An order that turns over less often, as with two layers up and two down, or unevenly, as with one spin in four, lies closer to parallel spins, at +8.1 meV per Mn or Pu atom with the full k-points, but isn't counted as the best other state. The gap depends on the magnetic order: on the k-points of the final runs in r²SCAN+U, an order with opposed spins at +11.2 meV per Mn or Pu atom has a gap about 0.5 eV wider than the given order's. The list leaves out further states, from +20 up.", "The electrons with a U may settle in several states, and this is the lowest that a search found in this cell."]}}